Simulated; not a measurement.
{"formula": "AgMnTe3", "space_group": "C2/c", "property": "electric field gradients and quadrupole couplings", "method": {"name": "r²SCAN+rVV10", "program": "dft", "known_error": "In our tests on 74 crystals, none a known magnet or with a U, 83 quadrupole couplings lay typically 10% from the measured ones, but small ones can be far off, and in four salts with nearly degenerate d orbitals Fe's Mössbauer splittings were mostly 1.6 to 3 times too large."}, "notes": ["The gradients are for atoms at rest. Vzz is the tensor's principal value of largest size. A coupling is the size of eQVzz/h, for the isotope's tabulated quadrupole moment Q (Stone, IAEA, INDC(NDS)-0833, 2021). A site's number counts its element's sites in the structure's order.", "Spin–orbit coupling is left out, which can move the gradients at and beside Te. In our tests it moved some heavy elements' by next to nothing, and Bi's in Bi₂Se₃ by over half.", "The gradients are those of the magnetic state, whose order, uneven filling of the orbitals or slight distortion can give a site a gradient or an asymmetry that the structure's symmetry forbids. Where it makes a site's atoms differ, the largest is given. An NQR line leaves out the hyperfine field of that order, which would split it.", "The remaining notes are on the crystal's structure and ground state.", "r²SCAN+rVV10 can give a metal moments that are too large, or that the real one lacks, and can choose the wrong order."], "caution": "Some of these results are doubtful; see the notes after them.", "values": {"sites": {"Ag": {"Vzz_1e21_V_per_m2": 8.05, "asymmetry": 0.99}, "Mn1": {"Vzz_1e21_V_per_m2": 0.54, "asymmetry": 0.29, "Vzz_axis": "at 73° to its shortest bond (to Te)", "isotope": "55Mn", "quadrupole_coupling_size_MHz": 4.28, "highest_NQR_line_MHz": 1.26}, "Mn2": {"Vzz_1e21_V_per_m2": -0.78, "asymmetry": 0.22, "Vzz_axis": "towards a neighbouring Te", "isotope": "55Mn", "quadrupole_coupling_size_MHz": 6.22, "highest_NQR_line_MHz": 1.85}, "Te1": {"Vzz_1e21_V_per_m2": 53.1, "asymmetry": 0.25}, "Te2": {"Vzz_1e21_V_per_m2": 46.6, "asymmetry": 0.51}, "Te3": {"Vzz_1e21_V_per_m2": -8.0, "asymmetry": 0.25}}}, "structure": {"cell": {"a": 11.945, "b": 14.593, "c": 6.846, "beta": 114.96}, "sites": [["Ag", "8f", 0.1167, 0.0155, -0.0391], ["Mn", "4e", 0, 0.438, 0.25], ["Mn", "4e", 0, 0.6977, 0.25], ["Te", "8f", 0.1296, 0.291, 0.194], ["Te", "8f", 0.1227, 0.1461, 0.674], ["Te", "8f", 0.1485, 0.4319, 0.6916]], "relaxed_in": "r²SCAN+rVV10", "starting_structure": "a calculated one from the Alexandria database"}, "ground_state": {"method": "r²SCAN+rVV10", "program": "dft", "energy_above_hull_meV_per_atom": 69, "magnetic_order": "ferromagnetic"}, "notes_on_the_results": {"notes": ["By Löwdin's projections, Mn1's d orbitals hold 5.46 electrons, and dxy + dx²−y² − (dxz + dyz)/2 − dz² is −0.01, with z along the axis of Vzz; Mn2's d orbitals hold 5.45 electrons, and dxy + dx²−y² − (dxz + dyz)/2 − dz² is 0.00, with z along the axis of Vzz. These counts move charge from anions to cations, so they compare only between sites with like neighbours, and to about 0.03 electron. A positive imbalance makes Vzz more positive, but uneven p orbitals, which aren't counted, often outweigh it.", "At Ag, Te1, Te2 and Te3, a coarser mesh of k-points may change the gradient by up to a quarter, or by 0.04 × 10²¹ V/m² where it is small.", "Where the asymmetry is near 1, Vzz's sign and axis say little."]}, "run_times": {"this_property": ["r²SCAN+rVV10 single point with electric field gradients, 2 runs (20 atoms, spin-polarised): 5.4 min (200 k-points) and 8.1 min (384 k-points) on 16 vCPUs (Intel Xeon).", "r²SCAN+rVV10 single point (20 atoms, 200 k-points, spin-polarised): 2.3 min on 16 vCPUs (AMD EPYC).", "Together these used 4.2 vCPU-hours."]}}